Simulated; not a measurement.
{"formula": "RbK2PuF6", "space_group": "P2_1/c", "property": "relaxed structure and formation energy", "method": {"name": "r²SCAN", "program": "dft", "known_error": "On compounds of Pa to Cm in our tests, with or without rVV10, it missed over 50 measured formation enthalpies by 0.07 to 0.08 eV per atom and 147 volumes by 2.2% on average."}, "notes": ["A learned potential took the relaxation's first steps, and DFT finished it. No distortion of lower symmetry was looked for, except any that an order of spins or orbitals brings, so the crystal may be unstable against one.", "The values with spin–orbit coupling rest on a further run, with no atom moved and the spins started along c. All the others leave it out. With Pa to Cm we haven't tested the coupling's effect on the formation energy against measurement, and it can differ much between functionals and between programs.", "The hull is built from a list of measured and predicted phases of these elements, in the same method. Most of those were relaxed by a learned potential and then loosely by DFT, which in a few left the potential's cell as it was.", "In our tests the cohesive energies of Th to Cm missed by up to 1 eV per atom.", "The density takes Pu's mass number as 244.", "A label such as F1 counts that element's sites, in the structure's order.", "The formation energy is relative to bcc Rb, bcc K, distorted δ-Pu (not its usual form, antiferromagnetic in r²SCAN, unlike the real metal) and F₂ molecules.", "Our list of phases has no other structure of this formula, so none was compared.", "A partly filled 5f shell has several states in r²SCAN, and a calculation can end in one that is up to 0.1 eV per atom above the lowest, with another gap and another ranking of the magnetic orders.", "The moments on plutonium are the spins alone, without the orbital moment, which opposes the spin and is usually as large or larger. The real moments on plutonium, and their order, may be quite different, or they may vanish. With five 5f electrons plutonium's real moment is about 1 μB at most, and with six it is zero, so a larger spin here doesn't mean a larger real moment.", "Plutonium has no stable isotope, so this crystal is radioactive.", "With spin–orbit coupling a gap in r²SCAN is usually too narrow, so it needn't be nearer the real one than the gap without.", "r²SCAN can choose the wrong magnetic order, or give one to a crystal that really has none."], "caution": "Some of these results are doubtful; see the notes after them.", "structure": {"cell": {"a": 6.556, "b": 6.809, "c": 11.072, "beta": 123.98}, "sites": [["Rb", "2a", 0, 0, 0], ["K", "4e", 0.2131, 0.044, 0.7254], ["Pu", "2d", 0.5, 0, 0.5], ["F", "4e", 0.1693, 0.1575, 0.4694], ["F", "4e", 0.2236, 0.7395, 0.3945], ["F", "4e", 0.4182, 0.1042, 0.2815]], "relaxed_in": "r²SCAN", "before_relaxation": {"source": "a calculated one from the Alexandria database", "space_group": "P2_1/c", "cell": {"a": 6.632, "b": 6.857, "c": 11.313, "beta": 123.79}, "sites": [["Rb", "2a", 0, 0, 0], ["K", "4e", 0.2157, 0.0418, 0.7262], ["Pu", "2d", 0.5, 0, 0.5], ["F", "4e", 0.1689, 0.1588, 0.466], ["F", "4e", 0.2324, 0.7381, 0.3994], ["F", "4e", 0.4122, 0.0985, 0.2827]]}}, "values": {"formation_energy_eV_per_atom": -3.405, "energy_above_hull_meV_per_atom": 43, "cohesive_energy_eV_per_atom": 4.5, "band_gap_eV": 1.31, "gap_is_direct": true, "least_direct_gap_eV": 1.31, "density_g_per_cm3": 4.23, "volume_Å3_per_atom": 20.49, "magnetic_order": "ferromagnetic", "kind_of_order_is_decided_in_this_method": false, "net_moment_μB_per_formula_unit": 5.0, "formation_energy_with_spin_orbit_eV_per_atom": -3.39, "band_gap_with_spin_orbit_eV": 1.1, "dimensions_of_bonding": 3, "is_polar": false, "nearest_neighbours_Å": {"Pu–F": 2.27, "K–F": 2.6, "Rb–F": 2.68}, "neighbours": {"Rb": "6 F (2 at 2.68, 2 at 2.84 and 2 at 2.86 Å) [RbF₆ octahedron, angles 73 to 107°]", "K": "6 F at 2.60 to 2.81 Å", "Pu": "6 F (2 at 2.27, 2 at 2.28 and 2 at 2.33 Å) [PuF₆ octahedron, angles 83 to 97°]", "F1": "1 Pu at 2.27 Å, 2 K at 2.60 and 2.79 Å and 1 Rb at 2.68 Å", "F2": "1 Pu at 2.33 Å, 2 K at 2.66 and 2.81 Å and 1 Rb at 2.84 Å", "F3": "1 Pu at 2.28 Å, 2 K at 2.65 and 2.66 Å and 1 Rb at 2.86 Å"}, "shortest_distances_of_other_pairs_Å": {"Rb–K": 3.73, "K–Pu": 3.89}, "lowest_mixture_of_other_formulas": [{"formula": "Rb2PuF5", "space_group": "Pnma", "share_of_atoms": 0.4, "formation_energy_eV_per_atom": -3.571, "structure_is_from": "Alexandria"}, {"formula": "KF", "space_group": "Fm-3m", "share_of_atoms": 0.3, "formation_energy_eV_per_atom": -2.929, "structure_is_from": "the Materials Project"}, {"formula": "KPuF4", "space_group": "Pnma", "share_of_atoms": 0.3, "formation_energy_eV_per_atom": -3.803, "structure_is_by_analogy": true}], "energy_above_that_mixture_meV_per_atom": 43}, "notes_on_the_results": {"notes": ["The lowest orders that were compared lie within 1 meV per magnetic atom of each other, so in this method the crystal would order only below about 10 K, if at all, unless other pairs of spins couple more strongly.", "The magnetic order is undecided, since the lowest states are too close to rank with confidence.", "The band gap is direct, at Γ. Both edges of the gap belong to the majority spin. The conduction bands are as low at the zone-boundary point k = (0.5, 0, 0), to within 0.01 eV. r²SCAN puts the filled 5f levels of plutonium too high and the empty ones too low, so the real gap may be much wider than r²SCAN's, as it was by 1.5 to 2 eV in our tests of three dioxides. Here k is in the reciprocal axes of the conventional cell."]}, "run_times": {"relaxation_and_ground_state": ["The learned potential PET-OMat, first guess at the structure, which DFT may not use (20 atoms): 18 s on 4 vCPUs (AMD EPYC).", "r²SCAN single point, 5 runs (20 atoms, spin-polarised): from 83 s (18 k-points, light settings) to 2.8 min (24 k-points) on 4 vCPUs (Intel Xeon), summing to 9.0 min.", "r²SCAN single point, 9 runs (spin-polarised): from 22 s (20 atoms, 18 k-points, light settings) to 2.2 min (20 atoms, 96 k-points) on 16 vCPUs (Intel Xeon), summing to 8.7 min.", "r²SCAN relaxation (20 atoms, 24 k-points, spin-polarised, 7 steps): 2.2 min on 16 vCPUs (Intel Xeon).", "r²SCAN single point with band energies, 3 runs (20 atoms, spin-polarised): from 34 s (18 k-points, bands at 16 k-points) to 4.9 min (96 k-points, bands at 79 k-points) on 16 vCPUs (Intel Xeon), summing to 7.8 min.", "r²SCAN+SOC single point with band energies, 2 runs (20 atoms, 18 k-points): 9.0 min (bands at 16 k-points) and 37 min (with a search for the band edges over many further k-points) on 16 vCPUs (Intel Xeon).", "Together these used 18 vCPU-hours."]}}